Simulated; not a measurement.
{"formula": "Cr2Ir", "space_group": "Fd-3m", "property": "plasma frequency and Fermi velocity", "method": {"name": "r²SCAN", "program": "The DFT code and BoltzTraP2 26.3.1", "known_error": "In our tests on 28 metals, its plasma frequencies missed the measured ones by 13% in the median and were mostly too high, most of all in the magnets Fe and FeSn, at 1.7 and 2.6 times the measured."}, "notes": ["BoltzTraP2 interpolated the bands from 624 irreducible k-points. The sums over the Fermi surface are at 300 K, without spin–orbit coupling. The plasma frequency is Drude's, unscreened. All electrons are taken to have one mean free path λ, which isn't calculated. Correlations that make electrons heavier are left out.", "The remaining notes are on the crystal's structure and ground state.", "r²SCAN puts the magnetic metals Cr, Fe and Co too low in energy beside many of their compounds, so one that has been made can seem unstable, most of all where that element is among its competing phases."], "values": {"plasma_frequency_eV": 4.45, "rms_fermi_velocity_1e5_m_per_s": 3.86, "resistivity_times_mean_free_path_1e-16_ohm_m2": 10.5}, "structure": {"origin_choice": 2, "cell": {"a": 6.631}, "sites": [["Cr", "16c", 0, 0, 0], ["Ir", "8b", 0.375, 0.375, 0.375]], "relaxed_in": "r²SCAN", "starting_structure": "a calculated one from the Open Quantum Materials Database"}, "ground_state": {"method": "r²SCAN", "program": "dft", "energy_above_hull_meV_per_atom": 212, "magnetic_order": "none"}, "notes_on_the_results": {"notes": ["On their own k-mesh, these sums have 0.62 states per eV and atom at the Fermi level."]}, "run_times": {"this_property": ["r²SCAN single point with band energies, 6 runs (6 atoms, 9×9×9 k-mesh): from 6 s (bands at 45 k-points) to 16 s (bands at 320 k-points) on 4 vCPUs (AMD EPYC), summing to 71 s.", "r²SCAN single point with band energies (6 atoms, 9×9×9 k-mesh, bands at 624 k-points): 7 s on 16 vCPUs (AMD EPYC).", "BoltzTraP2, band interpolation and Boltzmann transport, 4 runs (6 atoms): from 6 s (5 bands, 104 irreducible k-points) to 13 s (6 bands, 624 irreducible k-points) on 4 vCPUs (AMD EPYC), summing to 34 s.", "Together these used 8.9 vCPU-minutes."]}}